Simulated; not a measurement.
{"formula": "BaPbF6", "space_group": "R-3", "property": "point defect", "of": {"defect": "Al on Pb's site"}, "method": {"name": "DD-RSH-CAM supercell at one k-point, with the atoms held where r²SCAN left them after a search in PBEsol, and corrected for its size", "program": "VASP 6.6.1, with our DFT code for the band gap and the permittivities, and pydefect 0.10.1 for the correction", "known_error": "Four deep acceptors' levels were 0.4 to 1.2 eV deeper than measured."}, "notes": ["Charges from +1 to −1 were calculated, in a supercell of 64 atoms whose images lie 10.0 Å apart. There, at one mean-value k-point, away from Γ, VASP relaxed nine defect structures with PBEsol, and then, with r²SCAN, the best at each charge that the defect held. A relaxation stops, often at its first step in the second functional, once it is predicted to gain under 4 meV more in the first or 8 meV in the second, and that gain is counted. One that runs out of steps may have up to 50 meV left. The size correction (after Kumagai and Oba) uses a static permittivity of 9.2 to 9.9 by axis.", "Only the nearest neighbours are listed, so longer bonds may be left out.", "In our tests on seven alkali halides, DD-RSH-CAM's gap was within 0.45 eV of the measured one in five, and 0.8 and 1.3 eV too wide in the two fluorides. So this gap may be too wide, and levels may lie nearer one edge or both than is given.", "The remaining notes are on the crystal's structure and ground state.", "The gap of a halide in r²SCAN is typically 25 to 35% too narrow, by our tests."], "caution": "Some of these results are doubtful; see the notes after them.", "values": {"host_band_gap_eV": 8.47, "stable_charges": [0, -1], "further_charges_may_be_stable": true, "transition_levels": [{"charges": "0/-1", "above_valence_band_eV": 4.0, "below_conduction_band_eV": 4.47}]}, "structure": {"cell": {"a": 7.449, "c": 7.517}, "sites": [["Ba", "3a", 0, 0, 0], ["Pb", "3b", 0, 0, 0.5], ["F", "18f", 0.059, 0.2379, 0.6768]], "relaxed_in": "r²SCAN", "starting_structure": "a calculated one from the Materials Cloud three-dimensional crystals database, as copied in the data set Massive Atomic Diversity"}, "ground_state": {"method": "r²SCAN", "program": "our DFT code", "energy_above_hull_meV_per_atom": 0, "magnetic_order": "none"}, "notes_on_the_results": {"notes": ["VASP then ran DD-RSH-CAM on three of the defect's structures and on the perfect cell, with the atoms held. Those are the states that were stable in r²SCAN or might become so, and the hybrid hasn't tested any other charge. The valence-band top is the perfect cell's highest level, moved by r²SCAN's step from its k-point to the true top, and the gap of 8.5 eV is DD-RSH-CAM's by our DFT code. These values leave out spin–orbit coupling, which widens the ground state's gap by 0.02 eV. DD-RSH-CAM's share of exact exchange falls from 100% at short range to 39% at long range, which is the inverse of the crystal's electronic permittivity, and is half way between at 0.3 Å.", "As the Fermi level rises through the gap, the defect's charge goes from 0 to −1. (0/−1) lies 4.00 eV above the valence-band top and 4.47 eV below the conduction-band bottom. No positive state was found to be stable in the gap (but no starting structure put a second hole into the first one's distortion).", "Counting from the valence-band top, the study from r²SCAN's energies, in HSE06's gap of 5.4 eV, has (0/−1) at 3.10 eV. That puts (0/−1) 2.26 eV below HSE06's conduction-band bottom. That study's energy at a charge of 0 isn't plain r²SCAN's, whose self-interaction tends to spread a carrier. The trapped hole's energy is taken from its orbital, as calculated in the same structure without that carrier.", "At a charge of −1, it has 6 F at 1.83 Å, where Pb had 6 F at 2.08 Å. At a charge of 0, with one unpaired electron and 97% of the atoms' spin on two F, it has 6 F at 1.77 to 1.91 Å, where Pb had 6 F at 2.08 Å.", "At a charge of 0, DD-RSH-CAM leaves a force of 1.4 eV/Å, net of any in the perfect cell, on an atom, so that state might gain up to some tenths of an eV by relaxing. With self-interaction taken out, the study in r²SCAN traps a hole 3.10 eV from the valence-band top, at a charge of 0. Methods can differ by half an eV or more on such a carrier, even on one structure."]}, "run_times": {"this_property": ["Our DFT code, r²SCAN DFPT permittivity and Born charges with their ground state (8 atoms, 81 k-points, further k-points of its own for the field's response): 16 s on 16 vCPUs (Intel Xeon).", "Our DFT code, RPA@r²SCAN dielectric matrix at one q-point with its ground state (8 atoms, 4 k-points, 1,081 empty bands, 150 eV screening cutoff): 15 s on 16 vCPUs (Intel Xeon).", "Our DFT code, DD-RSH-CAM single point (8 atoms, 54 k-points): 21 s on 16 vCPUs (Intel Xeon).", "Our DFT code, DD-RSH-CAM's screened stand-in single point with band energies (8 atoms, 54 k-points, bands at 2 k-points): 23 s on 16 vCPUs (Intel Xeon).", "Our DFT code, r²SCAN single point (8 atoms, 81 k-points): 6 s on 4 vCPUs (AMD EPYC).", "Our DFT code, HSE06 single point with band energies (8 atoms, 54 k-points, bands at 2 k-points): 19 s on 16 vCPUs (AMD EPYC).", "Our DFT code, r²SCAN single point with band energies (8 atoms, 160 k-points, bands at 4 k-points): 8 s on 4 vCPUs (AMD EPYC).", "Our DFT code, r²SCAN DFPT Γ-point phonons, permittivity and Born charges with their ground state (8 atoms, 81 k-points, further k-points of its own for the field's response): 16 s on 16 vCPUs (AMD EPYC).", "pydefect, finite-size charge corrections, 16 runs: 2 to 3 s each on 4 vCPUs, summing to 36 s.", "Its runs, timed or not, include those on the perfect crystal, and the semilocal search for the defect's structures."]}}